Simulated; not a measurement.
{"material": "amorphous SiO₂/largely crystalline HfO₂ with an oxide layer of 50% Ba and 50% Th", "family": "dipole layers between amorphous silica and largely crystalline hafnia", "design": {"dopant": "Ba", "codopant": "Th", "share": 50}, "added_cations_1e14_per_cm2": {"Ba": 3.63, "Th": 3.63}, "method": "Learned potentials made this structure. NEP89 quenched the two films, and PET-MAD relaxed them, and then, with every mass set to 25 u, melted the middle of the stack at 5000 K, held it at 3200 K for 4.5 ps, cooled it to 1400 K in 9 ps and then to 100 K, and relaxed it. r²SCAN at 500 eV (PAW, Γ point, dipole correction) then relaxed it for up to 12 steps, towards 0.12 eV/Å. Atoms tagged 0 stayed where the potentials put them, and those tagged 2 moved as one body. The undoped stacks' and crystalline oxides' values were calculated beforehand in the DFT code, with the same PAW files. A threshold shift is the vacuum step of a blank, which is the same stack with a layer of HfO₂, less this stack's.", "check_against_measurements": "This method missed its check: for six elements, differences between mean shifts were 0.32 V off, where 0.25 was allowed and predicting no change gives 0.44. That supports a large change's direction, and not its size. The other quantities are unchecked. No measured shift was compared for Ba. No measured shift was compared for Th.", "limits": "There is no silicon channel, gate metal or fixed charge, and the layer was put at the interface by hand. The potentials have no explicit long-range electrostatics. PET-MAD's energies favour large dipoles more than r²SCAN's do, so it probably exaggerates differences between layers. The slab's free faces can set its gap. The melt's height is fixed by an assumed volume for each oxide, which the added thickness mostly repeats.", "note": "This is one small glass. Its step scatters from glass to glass by 0.6 to 1.2 V, depending on the layer, so only the mean of many is a prediction. A state's shares are as the DFT code divides it among the atoms, and another division would give other shares.", "zero_of_the_shifts": "The blank only adds HfO₂ to HfO₂, which should shift nothing, yet its vacuum step lies 0.26 ± 0.05 V from that of the stack with no layer, for an unknown cause. So the zero of these shifts is unsure by about that much, and those from the blank were mostly more negative than the measured ones.", "threshold_shift_of_all_cells_V": {"mean": -1.018, "standard_error": 0.074, "cells": 128, "mean_from_the_stack_with_no_layer": -0.753}, "r2SCAN": {"vacuum_step_hafnia_less_silica_eV": -0.312, "slab_gap_eV": 4.273, "highest_filled_state_shares": {"Si": 0.0, "O": 0.95, "Hf": 0.04, "Th": 0.01, "Ba": 0.0}, "lowest_empty_state_shares": {"Si": 0.05, "O": 0.52, "Hf": 0.23, "Th": 0.16, "Ba": 0.04}, "threshold_shift_V": -1.77, "largest_force_left_eV_per_angstrom": 0.068, "dopants": {"Ba": {"effective_coordination_number": 5.27, "oxygen_bond_angstrom": 2.712, "share_of_its_oxygens_on_Si": 0.55, "share_of_its_oxygens_on_Hf": 0.65}, "Th": {"effective_coordination_number": 6.57, "oxygen_bond_angstrom": 2.365, "share_of_its_oxygens_on_Si": 0.29, "share_of_its_oxygens_on_Hf": 0.79}}, "Si_O_Si_bridges": 40, "oxygens_on_one_Si": 16, "O_O_bonds": 0}, "structure_from_the_learned_potentials": {"cell_angstrom": [10.5, 10.5, 30.0], "elements": "Si Si Si O O Si O Si O O O O O Si O Si O Si O O O Si O O Si O O O O O Si Si Si O Si Si O Si O O O O Si O Si O O O O O Si Si O O O Si Si O O O Si O O Si O O O O O O O O Hf O O O Hf O O O O O O O O O O O Hf Hf O O O O Hf O Hf Hf Hf Hf Hf O O O O Hf O Hf O Hf Hf O O O O Hf O O Hf O Hf Hf Hf O O Hf Hf O Hf Hf O O O O Hf O O O O O O O O O Th O Ba Ba O O O O O O Th O O Th Th Ba O O Ba O", "tags": "10000010011110101010001000001111110011000001101000111111111011110110100012221221221222211111122111212121121212221121112221122111221221211122122111111111111111111111", "positions_angstrom": [[6.25, 4.599, 15.295], [4.351, 6.326, 8.976], [2.448, 8.462, 8.127], [2.838, 4.144, 6.287], [7.627, 9.33, 5.429], [5.653, 1.527, 7.876], [5.123, 0.832, 9.239], [7.677, 0.293, 6.124], [6.146, 0.677, 6.557], [8.769, 7.436, 12.479], [10.284, 6.129, 19.019], [2.946, 6.193, 13.086], [5.802, 10.0, 13.186], [7.079, 5.138, 6.23], [8.578, 8.757, 14.826], [1.261, 4.443, 6.537], [3.897, 6.46, 10.525], [0.442, 7.311, 6.478], [4.505, 9.398, 10.895], [1.574, 8.473, 6.744], [0.241, 3.421, 5.736], [9.214, 2.897, 6.052], [9.961, 3.721, 10.242], [8.537, 1.519, 5.393], [8.112, 7.9, 6.059], [5.745, 7.101, 8.818], [7.882, 7.853, 7.68], [10.353, 6.924, 7.929], [1.983, 4.139, 10.625], [9.922, 6.465, 14.508], [0.146, 7.487, 9.435], [9.493, 7.937, 13.846], [8.304, 7.871, 11.016], [0.417, 6.119, 10.242], [7.291, 6.694, 8.67], [4.309, 4.074, 6.966], [2.114, 10.375, 12.795], [10.177, 6.51, 16.145], [3.362, 9.729, 8.475], [4.557, 2.524, 7.278], [8.149, 4.062, 5.668], [8.451, 0.153, 7.542], [8.473, 1.536, 8.41], [9.55, 8.44, 10.154], [3.921, 10.418, 9.802], [7.405, 5.312, 7.821], [1.449, 8.423, 9.396], [3.285, 7.091, 8.041], [7.002, 2.208, 8.48], [9.685, 7.836, 5.625], [5.662, 8.997, 11.97], [9.676, 2.382, 11.104], [7.899, 6.543, 10.146], [4.596, 4.632, 12.212], [8.844, 2.831, 12.446], [1.6, 9.563, 14.079], [2.076, 1.173, 11.868], [8.934, 1.398, 9.996], [0.563, 1.682, 11.606], [4.376, 4.826, 8.4], [4.292, 6.226, 12.095], [5.665, 3.167, 14.793], [3.004, 2.28, 12.632], [0.714, 4.596, 9.741], [0.984, 4.418, 8.157], [2.784, 0.846, 10.455], [7.058, 8.883, 11.1], [9.368, 2.627, 7.65], [2.59, 6.434, 18.793], [7.318, 6.586, 5.495], [1.026, 5.926, 5.899], [5.529, 4.662, 6.04], [1.323, 9.76, 20.514], [3.834, 6.3, 22.784], [6.322, 1.054, 24.544], [3.834, 9.8, 22.786], [6.548, 2.768, 20.396], [6.364, 6.301, 22.587], [1.117, 6.296, 22.608], [3.772, 0.688, 16.961], [6.321, 4.552, 24.541], [3.522, 1.047, 24.604], [10.441, 1.072, 20.989], [8.761, 8.048, 24.607], [1.076, 4.547, 24.564], [6.322, 8.057, 24.537], [9.091, 2.794, 22.792], [5.262, 4.477, 20.906], [6.555, 9.791, 20.414], [3.898, 7.995, 19.246], [2.566, 2.58, 18.743], [10.398, 2.676, 18.82], [0.866, 7.558, 16.496], [6.363, 9.807, 22.583], [2.373, 6.298, 24.187], [6.784, 4.384, 16.844], [1.228, 6.193, 20.439], [2.45, 4.195, 12.495], [10.209, 1.045, 23.087], [2.642, 9.644, 16.707], [7.614, 9.799, 24.172], [5.187, 1.057, 20.883], [1.118, 9.799, 22.606], [2.455, 0.981, 20.667], [2.457, 4.508, 20.488], [2.373, 2.796, 24.187], [7.89, 10.048, 18.746], [10.206, 4.545, 23.09], [10.434, 8.12, 20.865], [7.614, 6.298, 24.174], [2.373, 9.798, 24.188], [9.091, 9.796, 22.79], [7.624, 7.909, 20.241], [5.222, 2.54, 18.844], [6.366, 2.797, 22.584], [1.25, 2.838, 20.435], [3.064, 4.532, 16.584], [2.461, 8.046, 20.706], [7.614, 2.795, 24.173], [3.521, 8.048, 24.603], [4.952, 4.55, 23.068], [9.336, 4.038, 14.139], [6.453, 6.251, 20.52], [1.118, 2.792, 22.605], [3.837, 2.799, 22.788], [9.166, 1.064, 19.41], [3.85, 0.983, 19.192], [0.08, 4.961, 16.383], [4.952, 8.052, 23.066], [4.954, 1.05, 23.067], [7.618, 4.705, 19.954], [1.077, 8.049, 24.564], [8.76, 4.545, 24.605], [5.185, 8.066, 20.952], [10.207, 8.048, 23.089], [3.855, 8.045, 16.994], [0.033, 10.066, 18.891], [0.03, 4.474, 21.015], [1.078, 1.049, 24.564], [8.764, 1.044, 24.606], [5.154, 5.844, 15.243], [9.091, 6.297, 22.795], [3.52, 4.549, 24.602], [5.139, 9.774, 18.993], [8.856, 4.39, 18.001], [8.766, 6.75, 16.941], [1.369, 2.566, 16.31], [6.272, 8.184, 15.234], [7.816, 2.429, 18.689], [1.281, 0.009, 15.384], [2.57, 9.677, 18.755], [2.827, 8.695, 14.74], [5.302, 7.447, 12.519], [7.709, 1.053, 20.824], [2.903, 6.395, 15.593], [0.892, 4.078, 13.714], [7.549, 4.963, 14.339], [3.902, 4.519, 18.724], [9.307, 8.152, 18.758], [5.875, 2.298, 12.468], [9.13, 2.884, 15.636], [5.287, 6.452, 18.917], [6.456, 1.622, 16.623], [0.397, 8.664, 13.506]]}, "structure_after_r2SCAN": {"cell_angstrom": [10.5, 10.5, 30.0], "elements": "Si Si Si O O Si O Si O O O O O Si O Si O Si O O O Si O O Si O O O O O Si Si Si O Si Si O Si O O O O Si O Si O O O O O Si Si O O O Si Si O O O Si O O Si O O O O O O O O Hf O O O Hf O O O O O O O O O O O Hf Hf O O O O Hf O Hf Hf Hf Hf Hf O O O O Hf O Hf O Hf Hf O O O O Hf O O Hf O Hf Hf Hf O O Hf Hf O Hf Hf O O O O Hf O O O O O O O O O Th O Ba Ba O O O O O O Th O O Th Th Ba O O Ba O", "tags": "10000010011110101010001000001111110011000001101000111111111011110110100012221221221222211111122111212121121212221121112221122111221221211122122111111111111111111111", "positions_angstrom": [[6.398, 4.189, 15.12], [4.351, 6.326, 8.976], [2.448, 8.462, 8.127], [2.838, 4.144, 6.287], [7.627, 9.33, 5.429], [5.653, 1.527, 7.876], [5.177, 0.782, 9.226], [7.677, 0.293, 6.124], [6.146, 0.677, 6.557], [8.575, 7.432, 12.523], [10.555, 5.51, 18.607], [3.106, 5.908, 13.036], [5.93, 9.806, 13.216], [7.079, 5.138, 6.23], [8.816, 8.511, 14.944], [1.261, 4.443, 6.537], [3.882, 6.429, 10.51], [0.442, 7.311, 6.478], [4.536, 9.378, 10.917], [1.574, 8.473, 6.744], [0.241, 3.421, 5.736], [9.214, 2.897, 6.052], [10.079, 3.586, 10.262], [8.537, 1.519, 5.393], [8.112, 7.9, 6.059], [5.745, 7.101, 8.818], [7.882, 7.853, 7.68], [10.353, 6.924, 7.929], [2.113, 4.036, 10.507], [10.035, 6.241, 14.212], [0.176, 7.419, 9.459], [9.56, 7.777, 13.772], [8.287, 7.828, 11.008], [0.444, 6.034, 10.241], [7.291, 6.694, 8.67], [4.309, 4.074, 6.966], [2.234, 10.115, 12.631], [10.29, 6.102, 15.83], [3.362, 9.729, 8.475], [4.557, 2.524, 7.278], [8.149, 4.062, 5.668], [8.451, 0.153, 7.542], [8.473, 1.536, 8.41], [9.589, 8.354, 10.213], [3.972, 10.372, 9.796], [7.405, 5.312, 7.821], [1.465, 8.377, 9.404], [3.285, 7.091, 8.041], [7.002, 2.208, 8.48], [9.685, 7.836, 5.625], [5.71, 8.889, 11.95], [9.773, 2.221, 11.072], [7.907, 6.495, 10.133], [4.795, 4.487, 11.975], [8.892, 2.605, 12.379], [1.68, 9.215, 13.842], [2.146, 0.988, 11.827], [8.961, 1.313, 9.958], [0.618, 1.454, 11.565], [4.376, 4.826, 8.4], [4.407, 6.06, 12.015], [5.9, 2.792, 14.458], [3.082, 2.064, 12.615], [0.781, 4.519, 9.748], [0.984, 4.418, 8.157], [2.835, 0.826, 10.381], [7.049, 8.854, 10.979], [9.368, 2.627, 7.65], [2.887, 5.832, 18.214], [7.318, 6.586, 5.495], [1.026, 5.926, 5.899], [5.529, 4.662, 6.04], [1.608, 9.166, 20.123], [4.103, 5.665, 22.369], [6.591, 0.419, 24.128], [4.104, 9.165, 22.371], [6.832, 2.142, 20.004], [6.633, 5.666, 22.172], [1.386, 5.661, 22.192], [4.002, 0.166, 16.597], [6.59, 3.917, 24.126], [3.791, 0.411, 24.189], [10.722, 0.457, 20.572], [9.03, 7.413, 24.192], [1.345, 3.912, 24.149], [6.59, 7.422, 24.122], [9.36, 2.158, 22.377], [5.518, 3.854, 20.481], [6.838, 9.175, 20.016], [4.179, 7.398, 18.832], [2.856, 1.978, 18.374], [10.669, 2.093, 18.408], [0.917, 7.151, 16.331], [6.632, 9.172, 22.168], [2.642, 5.662, 23.772], [6.84, 3.837, 16.662], [1.501, 5.569, 20.006], [2.613, 3.983, 12.364], [10.478, 0.41, 22.672], [2.805, 9.191, 16.4], [7.883, 9.163, 23.756], [5.477, 0.417, 20.485], [1.387, 9.163, 22.191], [2.745, 0.38, 20.315], [2.738, 3.938, 20.037], [2.642, 2.161, 23.772], [8.18, 9.433, 18.38], [10.475, 3.91, 22.674], [10.707, 7.518, 20.448], [7.883, 5.663, 23.759], [2.642, 9.162, 23.772], [9.36, 9.161, 22.375], [7.889, 7.282, 19.849], [5.508, 1.907, 18.456], [6.635, 2.161, 22.169], [1.535, 2.236, 20.033], [3.286, 3.914, 16.208], [2.721, 7.382, 20.258], [7.883, 2.16, 23.758], [3.79, 7.412, 24.188], [5.222, 3.915, 22.653], [9.498, 3.767, 14.037], [6.716, 5.643, 20.121], [1.387, 2.157, 22.19], [4.106, 2.164, 22.373], [9.446, 0.464, 18.999], [4.137, 0.379, 18.832], [0.263, 4.556, 15.882], [5.22, 7.416, 22.65], [5.223, 0.415, 22.652], [7.879, 4.072, 19.59], [1.346, 7.414, 24.149], [9.029, 3.91, 24.19], [5.444, 7.445, 20.541], [10.476, 7.413, 22.674], [4.092, 7.618, 16.628], [0.356, 9.489, 18.468], [0.307, 3.847, 20.597], [1.347, 0.414, 24.149], [9.033, 0.409, 24.191], [5.29, 5.41, 15.083], [9.36, 5.662, 22.38], [3.789, 3.914, 24.187], [5.437, 9.156, 18.58], [9.084, 3.78, 17.664], [8.878, 6.174, 16.652], [1.588, 2.07, 15.985], [6.453, 7.696, 15.109], [8.079, 1.81, 18.283], [1.385, -0.395, 15.182], [2.878, 9.116, 18.432], [2.837, 8.25, 14.463], [5.395, 7.305, 12.424], [8.003, 0.444, 20.435], [3.02, 5.921, 15.539], [0.975, 3.825, 13.395], [7.73, 4.696, 14.279], [4.242, 3.878, 18.303], [9.595, 7.585, 18.389], [6.078, 2.147, 12.12], [9.266, 2.506, 15.462], [5.553, 5.854, 18.508], [6.697, 1.061, 16.134], [0.393, 8.486, 13.208]]}, "run_times": ["melt and quench of 2 cells with the learned potential PET-MAD, 64 runs (164 atoms): 2,105 to 6,146 s each on 4 vCPUs (AMD EPYC, Intel Xeon).", "r²SCAN relaxation, 128 runs (164 atoms): 163 to 2,644 s each on 16 vCPUs (AMD EPYC, Intel Xeon).", "HSE06 single point, 4 runs (164 atoms): 470 to 730 s each on 16 vCPUs (AMD EPYC, Intel Xeon)."]}